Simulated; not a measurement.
{"material": "amorphous Si₆₀Ba₄₀ oxide", "nominal_atomic_percent": {"Ba": 15.38, "O": 61.54, "Si": 23.08}, "how_its_cells_were_made": "The learned potential PET-MAD-S 1.6 cooled 6 melts of about 100 atoms (starting temperature 3700 to 4400 K) at 81 to 96 K/ps, with its pressure corrected to DFT's, to 45% of their starting temperature, and then to 300 K in a few ps. VASP, in r²SCAN+rVV10 without spin, then relaxed each glass's atoms and volume at 0 K. Springs kept the hot anions from pairing. So fast a quench leaves more disorder than a real glass has, and the composition may really crystallise or unmix.", "cell": "Number 6 of 6. One cell's values scatter about the glass's.", "atoms_in_the_cell": {"Ba": 15, "O": 61, "Si": 23}, "structure": {"method": "A learned potential's quench, last relaxed in r²SCAN+rVV10 by our DFT code.", "cubic_cell_side_angstrom": 11.6, "positions_angstrom": {"Ba": [[4.5, 1.77, 6.4], [2.46, 5.34, 4.98], [9.96, 2.09, 9.36], [10.56, 4.0, 2.92], [6.58, 6.95, 5.54], [0.25, 0.37, 0.85], [8.49, 9.71, 11.26], [4.34, 0.27, 2.0], [1.09, 7.65, 1.33], [1.99, 9.28, 5.42], [9.4, 0.28, 5.36], [6.24, 3.56, 3.37], [8.26, 6.35, 1.46], [6.67, 10.5, 7.45], [0.59, 6.1, 8.17]], "O": [[9.56, 6.51, 3.95], [8.1, 8.47, 6.89], [5.77, 5.63, 1.83], [10.34, 4.99, 10.03], [6.09, 2.09, 1.22], [4.19, 7.25, 4.38], [10.6, 7.61, 6.29], [8.08, 1.61, 3.44], [4.97, 6.4, 7.7], [2.06, 1.96, 5.1], [7.77, 3.6, 8.23], [4.01, 2.43, 3.64], [0.6, 7.22, 4.2], [10.69, 9.2, 1.46], [8.3, 8.9, 2.54], [7.38, 4.38, 5.68], [9.53, 2.99, 6.73], [3.07, 5.06, 9.08], [7.12, 10.15, 4.69], [1.22, 5.09, 10.78], [2.54, 7.41, 7.26], [0.41, 11.33, 5.19], [10.4, 11.08, 10.27], [2.93, 3.05, 10.85], [3.76, 7.39, 1.77], [4.04, 8.03, 9.41], [2.73, 10.46, 9.21], [1.72, 9.91, 0.08], [10.34, 9.1, 4.18], [9.23, 7.33, 10.87], [10.99, 5.61, 0.95], [4.09, 4.14, 6.82], [6.99, 11.02, 2.15], [0.33, 10.75, 8.16], [9.35, 6.52, 8.28], [9.29, 11.36, 7.95], [5.46, 4.28, 9.25], [3.68, 5.48, 0.06], [7.4, 2.81, 10.58], [0.17, 4.46, 6.3], [10.18, 8.93, 8.57], [6.47, 9.25, 9.77], [11.21, 3.03, 11.59], [8.2, 3.78, 1.36], [7.7, 5.38, 10.12], [7.17, 1.76, 6.42], [5.79, 8.71, 2.8], [4.19, 1.55, 8.92], [3.3, 9.55, 3.23], [1.58, 1.21, 9.42], [0.2, 1.84, 6.99], [4.37, 9.76, 11.28], [10.93, 2.37, 4.67], [1.66, 3.78, 3.19], [3.2, 0.46, 11.22], [1.96, 1.17, 2.5], [2.27, 0.24, 6.96], [9.54, 11.19, 2.64], [5.58, 7.39, 11.47], [4.73, 8.92, 6.92], [8.49, 1.16, 0.77]], "Si": [[4.75, 6.41, 0.9], [8.21, 0.56, 2.28], [2.79, 4.63, 10.64], [11.05, 3.06, 6.1], [11.32, 4.6, 11.36], [7.87, 3.2, 6.63], [9.47, 7.95, 7.45], [4.22, 8.25, 3.13], [7.48, 2.55, 0.62], [2.37, 2.37, 3.48], [4.02, 7.78, 7.78], [10.66, 7.48, 4.61], [6.99, 9.71, 3.19], [9.82, 9.55, 2.72], [5.18, 8.59, 10.42], [10.42, 10.55, 8.74], [1.73, 11.48, 8.46], [3.1, 1.64, 10.04], [9.13, 6.13, 9.85], [2.96, 10.44, 10.85], [4.43, 4.92, 8.16], [1.11, 0.94, 5.92], [7.01, 4.02, 9.56]]}}, "density": {"method": "The volume that VASP's r²SCAN+rVV10 gave after the learned potential's quench.", "known_error": "It was 4% from the measured density (root mean square) in 45 oxide glasses and dense films.", "g_per_cm3": 3.92}, "thermal_conductivity": {"method": "Calculated by the harmonic theory of Allen and Feldman, in r²SCAN+rVV10 without spin, by our plane-wave PAW DFT code. That relaxed the cell's atoms again at its volume, to 0.003 eV/Å, and found its force constants by perturbation theory, at 500 eV and Γ. They were interpolated to 4×4×4 wavevectors, with the long-ranged forces of the Born charges. A mode's diffusivity sums its couplings to the others by the heat flux, and we gave that sum's delta function a Gaussian's standard deviation of 1.2 meV, which is four spacings of the lower half of the modes. The modes have Bose–Einstein statistics, and the structure is frozen at every temperature. Anharmonicity, the long free paths of sound waves, any electrons' heat and a film's interfaces are left out.", "known_error": "It usually reads low, and it failed its check on films. For about 55 bulk oxide glasses at room temperature, it gave a median 0.8 of the measured value, and 0.65 to 1.1 for eight in ten. About a quarter of those were measured as diffusivities, which we multiplied by our own heat capacities. For 19 oxide and nitride films the median was 0.8 too, but that range was 0.5 to 1.6, and it predicted the changes between one laboratory's films no better than assuming none. In–Zn and In–Ga–Zn oxides read 0.45 to 0.75, and no oxide of Hf or Zr could be checked. Other temperatures are nearly unchecked, and the cold values can be much lower still, as Si₃N₄'s was at 100 K.", "cautions": ["Some of these results are doubtful; see the notes after them."], "at_300_k_w_per_m_k": 0.537, "along_x_y_and_z_at_300_k_w_per_m_k": [0.548, 0.578, 0.486], "by_temperature_w_per_m_k": {"100 K": 0.329, "150 K": 0.41, "200 K": 0.466, "250 K": 0.507, "300 K": 0.537, "400 K": 0.579, "500 K": 0.606, "600 K": 0.623}, "notes_on_the_results": {"cautions": ["In this cell, some interpolated modes away from Γ are imaginary, and are left out."]}}, "dielectric_response": {"method": "Perturbation theory in r²SCAN+rVV10 by our DFT code, on a shifted 2×2×2 mesh, with the ions' part from the harmonic modes at Γ. One soft mode can dominate that part in a cell.", "known_error": "These weren't themselves checked against measurements. In 356 oxide cells both constants were a median 2% above those of a method in VASP, whose static constant erred by about 25% against measured oxides. That one was 1.6 to 1.8 times too high for five of nine films with much La or Zr, and only 0.4 to 0.6 of the four highest measured constants, those of Nb₂O₅, SrTa₂O₆, LaLuO₃ and a bismuth borate.", "electronic_dielectric_constant": 2.72, "static_dielectric_constant": 10.1, "mean_born_charges_e": {"Ba": 2.64, "O": -1.83, "Si": 3.12}}, "run_times": ["r²SCAN+rVV10 relaxation, perturbation theory with a field and Allen–Feldman sums in our DFT code (99 atoms): 546 s on 16 vCPUs (AMD EPYC)."]}